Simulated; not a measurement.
{"formula": "AgAuBi6", "space_group": "R-3", "property": "optical response and colour of a metal", "method": {"name": "r²SCAN+rVV10", "program": "dft", "known_error": "In our tests on 21 metals, its reflectance near 633 nm missed the measured one by 4 percentage points in the median, but by 19 to 28 in copper, TiN and AuAl₂, and in an earlier test by 38 in VN."}, "notes": ["The spectrum is that of independent particles, without local fields or spin–orbit coupling. The free electrons' damping isn't calculated, but taken as 0.1 eV. The transitions between bands are smeared by 0.1 eV, and their lifetimes, which would smooth peaks and dips, are left out.", "A reflectance is a flat surface's at normal incidence, and the colour is that of its mirror reflection in daylight. They and ε are means over polarisations. The film is free-standing and has that mean ε, and the sunlight is AM1.5G. The sphere is far smaller than the wavelength, and a value for a range is a mean over photon energy. The dip is the lowest clear local minimum from 390 to 750 nm, and its place is only rough.", "The lowest plasmon is taken as the first energy at which ε₁ rises through zero with an ε₂ under 2, or under 5 if that zero is sharp. The strongest peak of energy loss can lie far higher. Over 8 eV ε₁ often grazes zero, so the plasmon can be many eV wide, and another zero could have counted. Its energy hasn't been tested against measurement."], "structure": {"cell": {"a": 7.176, "c": 15.365}, "sites": [["Ag", "3a", 0, 0, 0], ["Au", "3b", 0, 0, 0.5], ["Bi", "18f", 0.0042, 0.2808, 0.2506]], "relaxed_in": "r²SCAN+rVV10", "starting_structure": "a calculated one from the Alexandria database"}, "values": {"unscreened_plasma_energy_of_free_electrons_eV": 5.37, "polarisation_of_plasmon_and_onset": "none, as they are those of the mean ε", "lowest_plasmon_eV": 12.99, "interband_onset_eV": null, "reflectance_percent": {"450 nm": 72, "550 nm": 73, "633 nm": 74, "650 nm": 74}, "permittivity_at_633_nm": {"ε1": -20, "ε2": 27}, "dip_in_reflectance": {"wavelength_nm": 470, "reflectance_percent": 72}, "interband_ε2": {"0.5 eV": 200, "0.75 eV": 92, "1 eV": 64, "1.25 eV": 46, "1.5 eV": 33, "2 eV": 25, "3 eV": 13, "5 eV": 3.8}, "plasmonic_quality_−ε1/ε2_at_633_nm": 0.75, "colour_CIELAB": {"L*": 89, "a*": 0, "b*": 1, "C*": 1}, "sunlight_absorbed_by_an_opaque_piece_percent": 22, "daylight_through_a_10_nm_film_percent": 16, "width_of_hyperbolic_range_eV": 0.0, "absorption_of_a_small_sphere_in_water_um2_per_um3": {"400 to 700 nm": 9.6, "700 to 1350 nm": 2.4}, "mean_interband_ε2_from_800_to_2500_nm": 76}, "ground_state": {"method": "r²SCAN+rVV10", "program": "dft", "energy_above_hull_meV_per_atom": 126, "magnetic_order": "none"}, "notes_on_the_results": {"notes": ["With the transitions between bands, the lowest plasmon lies at 12.99 eV, where the mean ε₁ rises through zero and ε₂, with the free electrons' part, is 1.0.", "The mean ε₂ of the transitions between bands is already over 1 at 0.3 eV, the lowest energy that is looked at, so no onset is given. A clear window, in which it stays under 1 just above the plasmon, is looked for only where the plasmon lies under 5 eV.", "At 633 nm, depending on the polarisation, it reflects 73% across c and 75% along c, a contrast of 2 points.", "The absorption of a small sphere of it in water has no strong, clear peak between 0.5 and 5 eV, but rises to 144 μm² per μm³ by 5 eV. The sphere's plasmon needs ε₁ near −3.5 and a small ε₂."]}, "run_times": {"this_property": ["r²SCAN+rVV10 single point with independent-particle optics (8 atoms, 324 k-points, 129 bands, k·p interpolation between the k-points): 35 s on 16 vCPUs (AMD EPYC)."]}}